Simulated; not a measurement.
{"formula": "Sr2Au2Ga3", "space_group": "C2/m", "property": "orbital make-up of the electronic states", "method": {"name": "r²SCAN, with Löwdin's projections of the states", "program": "our DFT code", "known_error": "In our tests on 61 crystals, our DFT code and VASP agreed within 0.05 eV on a centre and 1 point on a share nine times in ten, but another choice of orbitals often changes a share by 10 to 60% of itself, and typically moves a centre by 0.1 eV, or by 0.3 for an early metal's d and 0.7 for a metal's p."}, "notes": ["Our DFT code projects the states on free atoms' orbitals, made orthogonal by Löwdin's method, and our own script averages over energy, so counts and shares are approximate.", "A shell's centre is the mean energy of the middle 80% of its filled states, over all its element's atoms, and its marks are the means around their 10% and 90% points. Its count includes its share of the bonds, so a formally empty shell has one too.", "Energies are from the Fermi level, and states are counted down to −12 eV, or −17 for Ga 4s and Ga 4p. A shell may have gaps between its marks, so its centre is a mean and needn't be a level. Weight in a distant band can pull a mark far out, and the centre too.", "Densities of states are of both spins, and are converged to about 5%, except beside narrow peaks and in dips. Those at the Fermi level are averaged over about 0.1 eV, so beside a steep edge they take in its tail.", "The rest of the states lies in shells that aren't named, such as most elements' outer s, or in no orbital, as between the atoms. Most metals' empty p shells aren't projected on, so their neighbours' counts and shares take in part of that weight.", "The empty d shell of Sr is projected on for the shares, and not for the counts.", "The d shell of Sr is wide enough to take in part of the neighbours' states, so its weight at the Fermi level can be too high.", "These states are calculated without spin–orbit coupling, which would split Au 5d."], "values": {"filled_shells": {"Au 5d": {"electrons_per_atom": 9.7, "centre_eV": -4.92, "lower_mark_eV": -5.8, "upper_mark_eV": -3.9}, "Ga 4s": {"electrons_per_atom": 1.3, "centre_eV": -6.51, "lower_mark_eV": -9.3, "upper_mark_eV": -1.8}, "Ga 4p": {"electrons_per_atom": 2.6, "centre_eV": -2.84, "lower_mark_eV": -7.0, "upper_mark_eV": -0.5}}, "states_at_the_fermi_level_per_eV_per_atom": 0.32, "mean_states_per_eV_per_atom_in_ranges_from_the_fermi_level": {"−1.5 to 0 eV": 0.44, "−0.3 to 0 eV": 0.39, "0 to 0.3 eV": 0.4, "0 to 1.5 eV": 0.45}, "shares_at_the_fermi_level_percent": {"Ga 4p": 46, "Sr 4d": 30, "Au 5d": 6, "Ga 4s": 5, "the rest": 13}, "states_at_the_fermi_level_per_eV_per_atom_of_its_element": {"Sr 4d": 0.34, "Au 5d": 0.062, "Ga 4s": 0.035, "Ga 4p": 0.35}}, "structure": {"cell": {"a": 11.683, "b": 4.416, "c": 6.798, "beta": 100.54}, "sites": [["Sr", "4i", 0.324, 0, 0.269], ["Au", "4i", 0.4018, 0, 0.8058], ["Ga", "2a", 0, 0, 0], ["Ga", "4i", 0.0676, 0, 0.3797]], "relaxed_in": "r²SCAN", "starting_structure": "a calculated one from the Alexandria database"}, "ground_state": {"method": "r²SCAN", "program": "our DFT code", "energy_above_hull_meV_per_atom": 83, "magnetic_order": "none"}, "notes_on_the_results": {"notes": ["Within 1.5 eV of the Fermi level the density of states, per eV and atom and averaged over about 0.1 eV, is highest (0.61) at −0.80 eV. Within 1.5 eV of the Fermi level it is lowest (0.32) at −0.05 eV."]}, "run_times": {"this_property": ["Our DFT code, r²SCAN single point with density of states, 2 runs (7 atoms, 486 k-points, 2,560-point k-mesh for the density of states): 48 to 64 s each on 16 vCPUs (Intel Xeon).", "Of these, the runs added for the analysis of the shells (methods run: r²SCAN) used 13 vCPU-minutes.", "Of these, the runs added for the analysis of the Fermi level (methods run: r²SCAN) used 17 vCPU-minutes.", "A calculation may also rest on runs that weren't added for it."]}}